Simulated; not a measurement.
{"formula": "SrRhGa4", "space_group": "Cmcm", "property": "plasma frequency and Fermi velocity", "method": {"name": "r²SCAN", "program": "The DFT code and BoltzTraP2 26.3.1", "known_error": "In our tests on 28 metals, its plasma frequencies missed the measured ones by 13% in the median and were mostly too high, most of all in the magnets Fe and FeSn, at 1.7 and 2.6 times the measured."}, "notes": ["BoltzTraP2 interpolated the bands from 436 irreducible k-points. The sums over the Fermi surface are at 300 K, without spin–orbit coupling. The plasma frequency is Drude's, unscreened. All electrons are taken to have one mean free path λ, which isn't calculated. Correlations that make electrons heavier are left out."], "values": {"plasma_frequency_eV": 4.64, "rms_fermi_velocity_1e5_m_per_s": 6.35, "resistivity_times_mean_free_path_1e-16_ohm_m2": 15.4, "lowest_plasma_frequency_eV": 3.84, "highest_plasma_frequency_eV": 5.68, "resistivity_times_mean_free_path_along_best_axis_1e-16_ohm_m2": 10.2, "resistivity_times_mean_free_path_along_worst_axis_1e-16_ohm_m2": 21.8}, "structure": {"cell": {"a": 4.265, "b": 16.224, "c": 6.709}, "sites": [["Sr", "4c", 0, 0.381, 0.25], ["Rh", "4c", 0, 0.7219, 0.25], ["Ga", "4a", 0, 0, 0], ["Ga", "4c", 0, 0.5714, 0.25], ["Ga", "8f", 0, 0.187, 0.0541]], "relaxed_in": "r²SCAN", "starting_structure": "a calculated one from the Alexandria database"}, "ground_state": {"method": "r²SCAN", "program": "dft", "energy_above_hull_meV_per_atom": 90, "magnetic_order": "none"}, "notes_on_the_results": {"notes": ["The plasma frequency is 5.68 eV along a, 4.18 along c and 3.84 along b, with a root mean square of 4.64. On their own k-mesh, these sums have 0.39 states per eV and atom at the Fermi level.", "The resistivity times λ is 10.2 × 10⁻¹⁶ Ω m² along a, 19.9 along c and 21.8 along b, with a harmonic mean of 15.4.", "The remaining notes are on the crystal's structure and ground state.", "Another structure of this formula, one from Alexandria in space group Pmma, lies 48 meV per atom below the crystal."]}, "run_times": {"this_property": ["r²SCAN single point with band energies, 5 runs (12 atoms, 200 k-points): from 7 s (bands at 80 k-points) to 47 s (bands at 320 k-points) on 16 vCPUs, summing to 2.0 min.", "BoltzTraP2, band interpolation and Boltzmann transport, 3 runs (12 atoms, 8 bands): from 8 s (80 irreducible k-points) to 8 s (436 irreducible k-points) on 4 vCPUs (Intel Xeon), summing to 24 s.", "Together these used 33 vCPU-minutes."]}}